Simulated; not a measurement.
{"material": "amorphous SiO₂/largely crystalline HfO₂ with an oxide layer of 50% Li and 50% Lu", "family": "dipole layers between amorphous silica and largely crystalline hafnia", "design": {"dopant": "Li", "codopant": "Lu", "share": 50}, "added_cations_1e14_per_cm2": {"Li": 3.63, "Lu": 3.63}, "method": "Learned potentials made this structure. NEP89 quenched the two films, and PET-MAD relaxed them, and then, with every mass set to 25 u, melted the middle of the stack at 5000 K, held it at 3200 K for 4.5 ps, cooled it to 1400 K in 9 ps and then to 100 K, and relaxed it. r²SCAN at 500 eV (PAW, Γ point, dipole correction) then relaxed it for up to 12 steps, towards 0.12 eV/Å. Atoms tagged 0 stayed where the potentials put them, and those tagged 2 moved as one body. The undoped stacks' and crystalline oxides' values were calculated beforehand in the DFT code, with the same PAW files. A threshold shift is the vacuum step of a blank, which is the same stack with a layer of HfO₂, less this stack's.", "check_against_measurements": "This method missed its check: for six elements, differences between mean shifts were 0.32 V off, where 0.25 was allowed and predicting no change gives 0.44. That supports a large change's direction, and not its size. The other quantities are unchecked. No measured shift was compared for Li. No measured shift was compared for Lu.", "limits": "There is no silicon channel, gate metal or fixed charge, and the layer was put at the interface by hand. The potentials have no explicit long-range electrostatics. PET-MAD's energies favour large dipoles more than r²SCAN's do, so it probably exaggerates differences between layers. The slab's free faces can set its gap. The melt's height is fixed by an assumed volume for each oxide, which the added thickness mostly repeats.", "note": "This is one small glass. Its step scatters from glass to glass by 0.6 to 1.2 V, depending on the layer, so only the mean of many is a prediction. A state's shares are as the DFT code divides it among the atoms, and another division would give other shares.", "zero_of_the_shifts": "The blank only adds HfO₂ to HfO₂, which should shift nothing, yet its vacuum step lies 0.26 ± 0.05 V from that of the stack with no layer, for an unknown cause. So the zero of these shifts is unsure by about that much, and those from the blank were mostly more negative than the measured ones.", "threshold_shift_of_all_cells_V": {"mean": -0.632, "standard_error": 0.084, "cells": 128, "mean_from_the_stack_with_no_layer": -0.367}, "r2SCAN": {"vacuum_step_hafnia_less_silica_eV": 1.048, "slab_gap_eV": 2.948, "highest_filled_state_shares": {"O": 0.94, "Si": 0.0, "Hf": 0.06, "Li": 0.0, "Lu": 0.0}, "lowest_empty_state_shares": {"O": 0.65, "Si": 0.31, "Hf": 0.0, "Li": 0.03, "Lu": 0.0}, "threshold_shift_V": -1.502, "largest_force_left_eV_per_angstrom": 0.101, "dopants": {"Li": {"effective_coordination_number": 2.95, "oxygen_bond_angstrom": 1.932, "share_of_its_oxygens_on_Si": 0.9, "share_of_its_oxygens_on_Hf": 0.2}, "Lu": {"effective_coordination_number": 4.99, "oxygen_bond_angstrom": 2.182, "share_of_its_oxygens_on_Si": 0.55, "share_of_its_oxygens_on_Hf": 0.8}}, "Si_O_Si_bridges": 39, "oxygens_on_one_Si": 19, "O_O_bonds": 0}, "structure_from_the_learned_potentials": {"cell_angstrom": [10.5, 10.5, 29.0], "elements": "O O Si Si Si O O O Si O O Si O O Si O Si O Si Si O O O O O Si O Si O O O O Si O Si Si O O Si O O O O Si O O O O O O Si O O Si O O O O O O Si O Si O Si Si O O O Si Si O O O O O O O Hf O O Hf O Hf O Hf Hf O Hf O Hf Hf O O Hf O O O Hf O O O O O O Hf O O Hf O O Hf O O Hf O Hf O Hf O Hf Hf Hf O Hf O Hf O O O Hf O O O O O O O O O Hf O O Hf O O Li Lu Li O Lu Lu Li O O Li O Lu O O", "tags": "1110001110011001101110100001111000000010001001111010111100111110101110002211112111212211122112112221222112211121111121111221221112121211221111121111111111111111", "positions_angstrom": [[7.898, 2.565, 10.406], [10.212, 2.448, 15.555], [4.481, 10.384, 10.113], [5.177, 0.056, 7.179], [10.236, 8.836, 7.565], [8.065, 0.122, 8.878], [3.98, 1.138, 13.04], [2.849, 10.098, 10.215], [0.379, 6.06, 11.152], [1.141, 4.42, 7.958], [4.697, 5.555, 5.998], [3.682, 2.208, 11.763], [9.71, 9.966, 16.498], [2.021, 5.082, 5.594], [1.091, 3.98, 6.392], [5.182, 9.203, 10.924], [5.478, 1.52, 13.746], [6.965, 6.523, 7.142], [8.256, 7.71, 10.96], [4.915, 5.013, 9.856], [1.004, 6.303, 9.65], [5.476, 10.496, 8.742], [8.027, 7.02, 9.478], [4.266, 1.364, 6.78], [8.49, 2.088, 7.149], [3.159, 6.142, 6.124], [2.283, 10.496, 5.808], [9.323, 10.262, 9.934], [1.505, 6.618, 12.135], [0.104, 0.808, 10.236], [4.968, 6.568, 10.356], [9.384, 10.019, 6.769], [2.674, 8.983, 6.322], [4.204, 9.258, 6.899], [2.622, 1.268, 6.792], [8.585, 3.684, 6.805], [8.774, 4.814, 7.986], [2.877, 6.382, 7.711], [1.76, 0.836, 9.928], [6.706, 0.15, 6.572], [2.934, 7.616, 5.44], [1.292, 8.655, 7.153], [2.244, 1.975, 10.989], [8.154, 0.487, 7.3], [1.854, 2.555, 6.213], [8.566, 9.361, 11.044], [3.281, 4.728, 9.65], [5.707, 5.72, 14.582], [5.833, 4.124, 10.873], [9.471, 7.399, 7.372], [7.052, 3.219, 11.611], [7.084, 4.106, 6.214], [6.906, 7.513, 11.828], [1.186, 2.181, 14.901], [0.021, 4.498, 11.311], [2.338, 9.312, 14.101], [10.009, 3.853, 5.959], [5.543, 4.683, 8.362], [5.892, 0.213, 14.612], [9.571, 6.971, 11.498], [5.304, 7.668, 11.519], [4.63, 9.244, 16.207], [5.921, 10.478, 16.327], [2.164, 1.002, 8.352], [10.032, 6.402, 15.37], [2.068, 5.464, 8.774], [0.829, 1.884, 13.36], [4.671, 1.452, 10.596], [7.986, 3.97, 12.662], [8.352, 6.4, 8.004], [6.032, 5.204, 6.888], [10.206, 9.215, 9.145], [9.396, 3.229, 21.915], [1.891, 10.09, 21.297], [9.076, 0.292, 18.861], [5.361, 2.777, 14.746], [8.567, 6.917, 15.18], [2.968, 7.989, 19.769], [3.333, 8.49, 21.745], [0.115, 5.138, 14.51], [7.222, 1.256, 16.678], [1.781, 4.957, 16.283], [9.975, 8.573, 23.56], [6.002, 3.658, 20.733], [1.921, 1.495, 23.222], [3.102, 1.453, 21.559], [8.5, 8.911, 18.142], [4.878, 5.476, 20.599], [2.818, 1.374, 17.586], [4.15, 3.272, 21.711], [8.708, 1.31, 21.711], [0.536, 10.431, 19.569], [0.74, 1.266, 18.02], [6.832, 4.646, 22.456], [6.029, 10.06, 20.658], [10.469, 1.672, 20.456], [9.787, 6.923, 21.674], [7.234, 7.636, 23.486], [5.958, 6.51, 22.535], [2.482, 4.963, 19.713], [9.902, 10.065, 21.42], [1.526, 3.445, 21.422], [2.002, 8.541, 23.375], [6.797, 1.786, 20.841], [8.205, 6.952, 17.96], [0.648, 6.816, 23.135], [1.745, 6.705, 21.436], [7.583, 9.0, 19.886], [8.713, 5.038, 18.264], [7.295, 4.667, 16.913], [1.914, 4.92, 23.444], [2.411, 7.417, 13.611], [4.149, 4.454, 16.576], [4.929, 10.048, 18.989], [9.268, 1.392, 17.115], [9.551, 3.154, 18.199], [8.741, 5.133, 21.676], [1.983, 0.987, 15.667], [0.81, 3.201, 19.391], [2.895, 5.961, 14.844], [1.246, 6.763, 19.392], [3.045, 5.066, 21.736], [0.533, 3.278, 23.116], [7.743, 4.41, 19.933], [8.404, 8.433, 22.082], [9.917, 1.313, 23.403], [4.074, 8.6, 18.059], [10.376, 5.171, 19.681], [5.197, 3.522, 18.847], [7.401, 10.226, 22.079], [4.155, 5.27, 18.549], [9.938, 5.104, 23.456], [2.406, 6.44, 17.675], [5.418, 8.281, 21.298], [7.494, 6.731, 21.205], [0.084, 8.429, 18.972], [3.963, 6.656, 22.797], [4.329, 10.414, 21.983], [2.221, 3.445, 14.957], [2.622, 1.65, 19.614], [4.286, 4.504, 14.396], [6.946, 9.252, 16.866], [1.972, 3.416, 17.64], [0.709, 10.163, 23.009], [4.733, 1.14, 16.903], [6.388, 1.948, 12.487], [2.124, 0.434, 13.257], [9.95, 3.66, 13.186], [6.699, 1.379, 9.715], [2.348, 9.828, 17.788], [1.165, 9.452, 15.99], [6.719, 6.709, 16.179], [4.288, 9.51, 14.364], [5.157, 6.881, 17.914], [10.392, 5.715, 16.893], [9.398, 3.595, 10.027], [4.288, 7.618, 12.774], [5.934, 3.039, 16.869], [3.844, 3.628, 12.47], [0.731, 7.515, 15.136]]}, "structure_after_r2SCAN": {"cell_angstrom": [10.5, 10.5, 29.0], "elements": "O O Si Si Si O O O Si O O Si O O Si O Si O Si Si O O O O O Si O Si O O O O Si O Si Si O O Si O O O O Si O O O O O O Si O O Si O O O O O O Si O Si O Si Si O O O Si Si O O O O O O O Hf O O Hf O Hf O Hf Hf O Hf O Hf Hf O O Hf O O O Hf O O O O O O Hf O O Hf O O Hf O O Hf O Hf O Hf O Hf Hf Hf O Hf O Hf O O O Hf O O O O O O O O O Hf O O Hf O O Li Lu Li O Lu Lu Li O O Li O Lu O O", "tags": "1110001110011001101110100001111000000010001001111010111100111110101110002211112111212211122112112221222112211121111121111221221112121211221111121111111111111111", "positions_angstrom": [[7.886, 2.551, 10.354], [10.19, 2.369, 15.426], [4.456, 10.365, 10.105], [5.177, 0.056, 7.179], [10.236, 8.836, 7.565], [8.065, 0.122, 8.878], [3.973, 1.097, 12.975], [2.823, 10.082, 10.203], [0.37, 6.041, 11.128], [1.141, 4.42, 7.958], [4.697, 5.555, 5.998], [3.661, 2.188, 11.73], [9.685, 9.874, 16.389], [2.021, 5.082, 5.594], [1.091, 3.98, 6.392], [5.167, 9.176, 10.89], [5.486, 1.436, 13.666], [6.965, 6.523, 7.142], [8.258, 7.705, 10.961], [4.906, 4.999, 9.855], [0.982, 6.307, 9.615], [5.476, 10.496, 8.742], [8.032, 7.012, 9.475], [4.266, 1.364, 6.78], [8.49, 2.088, 7.149], [3.159, 6.142, 6.124], [2.283, 10.496, 5.808], [9.32, 10.26, 9.937], [1.535, 6.573, 12.069], [0.094, 0.804, 10.224], [4.973, 6.556, 10.33], [9.384, 10.019, 6.769], [2.674, 8.983, 6.322], [4.204, 9.258, 6.899], [2.622, 1.268, 6.792], [8.585, 3.684, 6.805], [8.774, 4.814, 7.986], [2.877, 6.382, 7.711], [1.746, 0.83, 9.924], [6.706, 0.15, 6.572], [2.934, 7.616, 5.44], [1.292, 8.655, 7.153], [2.238, 1.997, 10.93], [8.154, 0.487, 7.3], [1.854, 2.555, 6.213], [8.56, 9.355, 11.035], [3.273, 4.724, 9.637], [5.705, 5.668, 14.479], [5.829, 4.1, 10.847], [9.471, 7.399, 7.372], [7.034, 3.178, 11.574], [7.084, 4.106, 6.214], [6.902, 7.503, 11.81], [1.172, 2.089, 14.798], [-0.026, 4.489, 11.252], [2.351, 9.222, 14.061], [10.009, 3.853, 5.959], [5.543, 4.683, 8.362], [5.896, 0.111, 14.499], [9.58, 6.976, 11.487], [5.3, 7.647, 11.506], [4.65, 9.116, 16.094], [5.914, 10.362, 16.225], [2.164, 1.002, 8.352], [10.013, 6.314, 15.263], [2.068, 5.464, 8.774], [0.838, 1.755, 13.255], [4.644, 1.434, 10.554], [7.958, 3.922, 12.63], [8.352, 6.4, 8.004], [6.032, 5.204, 6.888], [10.206, 9.215, 9.145], [9.394, 3.106, 21.808], [1.888, 9.967, 21.189], [9.066, 0.186, 18.755], [5.402, 2.7, 14.651], [8.558, 6.852, 15.064], [2.976, 7.866, 19.65], [3.33, 8.367, 21.638], [0.088, 5.088, 14.352], [7.215, 1.141, 16.568], [1.762, 4.846, 16.208], [9.972, 8.451, 23.453], [6.004, 3.53, 20.649], [1.919, 1.372, 23.114], [3.1, 1.331, 21.451], [8.492, 8.794, 18.052], [4.874, 5.36, 20.481], [2.818, 1.288, 17.494], [4.148, 3.149, 21.604], [8.705, 1.188, 21.603], [0.531, 10.311, 19.477], [0.742, 1.12, 17.91], [6.829, 4.523, 22.348], [6.026, 9.942, 20.572], [10.478, 1.557, 20.347], [9.785, 6.801, 21.567], [7.231, 7.514, 23.379], [5.956, 6.387, 22.428], [2.474, 4.84, 19.604], [9.899, 9.942, 21.313], [1.523, 3.323, 21.314], [2.0, 8.419, 23.268], [6.776, 1.663, 20.737], [8.225, 6.834, 17.854], [0.645, 6.693, 23.028], [1.742, 6.583, 21.329], [7.583, 8.886, 19.785], [8.696, 4.911, 18.164], [7.292, 4.558, 16.794], [1.911, 4.798, 23.337], [2.4, 7.335, 13.592], [4.158, 4.31, 16.483], [4.956, 9.955, 18.873], [9.263, 1.284, 17.027], [9.562, 3.04, 18.085], [8.738, 5.011, 21.569], [1.968, 0.902, 15.565], [0.805, 3.096, 19.298], [2.893, 5.865, 14.782], [1.247, 6.651, 19.298], [3.042, 4.944, 21.629], [0.53, 3.155, 23.008], [7.738, 4.284, 19.822], [8.401, 8.31, 21.974], [9.914, 1.19, 23.296], [4.094, 8.513, 17.964], [10.371, 5.061, 19.568], [5.19, 3.396, 18.754], [7.398, 10.104, 21.972], [4.162, 5.159, 18.474], [9.935, 4.981, 23.349], [2.394, 6.298, 17.576], [5.415, 8.159, 21.191], [7.484, 6.612, 21.088], [0.095, 8.317, 18.838], [3.96, 6.534, 22.689], [4.326, 10.291, 21.876], [2.188, 3.363, 14.836], [2.626, 1.546, 19.502], [4.304, 4.436, 14.355], [6.949, 9.146, 16.778], [1.952, 3.292, 17.522], [0.706, 10.04, 22.902], [4.723, 1.022, 16.771], [6.396, 1.86, 12.393], [2.158, 0.341, 13.264], [9.936, 3.547, 13.132], [6.683, 1.295, 9.792], [2.382, 9.72, 17.678], [1.141, 9.37, 15.936], [6.72, 6.62, 16.104], [4.309, 9.38, 14.276], [5.142, 6.764, 17.794], [10.366, 5.585, 16.759], [9.323, 3.667, 9.992], [4.287, 7.586, 12.749], [5.942, 2.926, 16.797], [3.842, 3.606, 12.414], [0.725, 7.426, 15.064]]}, "run_times": ["melt and quench of 2 cells with the learned potential PET-MAD, 64 runs (160 atoms): 1,886 to 5,383 s each on 4 vCPUs (AMD EPYC, Intel Xeon).", "r²SCAN relaxation, 128 runs (160 atoms): 102 to 1,441 s each on 16 vCPUs (AMD EPYC, Intel Xeon).", "HSE06 single point, 4 runs (160 atoms): 375 to 519 s each on 16 vCPUs (AMD EPYC)."]}